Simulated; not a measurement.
{"formula": "K2CaYbP2", "space_group": "P-4m2", "property": "spin–orbit splittings at the band edges", "method": {"name": "r²SCAN with spin–orbit coupling", "program": "dft", "known_error": "In our tests on 11 semiconductors with no atom heavier than tellurium, r²SCAN's split-off energies were typically 5% under the measured ones (in Carrier and Wei, arXiv:cond-mat/0403409), while its gaps are usually too narrow, and its spin splittings have had only one test against measurement (Sakano et al., arXiv:1205.3005)."}, "notes": ["The bands, and so the gap, were made self-consistent with spin–orbit coupling, with no atom moved.", "Coordinates of k are in the reciprocal axes of the conventional cell.", "The remaining notes are on the crystal's structure and ground state.", "r²SCAN binds trivalent Yb too weakly, by about 0.6 eV for each Yb atom beyond its usual error, and divalent YbCl₂ by 0.4, in our tests against measurement.", "r²SCAN puts ytterbium's filled 4f states too high, so the real gap may be much wider than r²SCAN's.", "The ground state's two gaps alone don't show whether spin–orbit coupling has inverted the bands.", "With spin–orbit coupling a gap in r²SCAN+rVV10 is usually too narrow, unless the bands are inverted, so it needn't be nearer the real one than the gap without."], "caution": "Some of these results are doubtful; see the notes after them.", "structure": {"cell": {"a": 4.95, "c": 7.466}, "sites": [["K", "2g", 0, 0.5, 0.3797], ["Ca", "1a", 0, 0, 0], ["Yb", "1b", 0.5, 0.5, 0], ["P", "2g", 0, 0.5, 0.8122]], "relaxed_in": "r²SCAN+rVV10", "starting_structure": "a calculated one from the Open Quantum Materials Database"}, "values": {"r²SCAN_gap_without_the_coupling_eV": 0.33, "r²SCAN_gap_with_the_coupling_eV": 0.05, "valence_top_at": "near k = (0.33, 0.33, 0)", "conduction_bottom_at": "M", "valence_spin_splitting_meV": 15, "conduction_spin_splitting_meV": 0, "conduction_spin_splitting_coefficient_α_eV_Å": 0.08}, "ground_state": {"method": "r²SCAN+rVV10", "program": "dft", "energy_above_hull_meV_per_atom": 38, "magnetic_order": "none"}, "notes_on_the_results": {"notes": ["r²SCAN's gap with the coupling, 0.05 eV, is well under HSE06's, 1.57, which can make the spin splittings many times too large.", "Without the coupling, neither edge is a threefold level that lies clear of the other bands, so no split-off energy is given.", "Spins at the valence edge: the band's two branches lie 15 meV apart. The edge is a valley away from the k-points at which time reversal makes them meet, so it has no linear coefficient.", "Spins at the conduction edge: the band's two branches lie within 1 meV of each other. Near M they part by 2αk, with a linear coefficient α of 0.08 eV Å across [0 0 1] and next to nothing along it. The two branches carry next to no spin. What they have is about 3% of a full spin, and its share on one axis, 50%, doesn't count."]}, "run_times": {"this_property": ["r²SCAN single point, 2 runs (6 atoms): 6 s (75 k-points) and 11 s (216 k-points) on 4 vCPUs (Intel Xeon).", "r²SCAN single point with band energies, 2 runs (6 atoms, 150 k-points): 6 s (bands at 17 k-points) and 21 s (bands at 89 k-points) on 4 vCPUs.", "r²SCAN+SOC single point with band energies (6 atoms, 96 k-points, with a search for the band edges over many further k-points): 9 s on 16 vCPUs (AMD EPYC).", "Together these used 5.3 vCPU-minutes."]}}